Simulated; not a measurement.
{"formula": "BaTmNpO6", "space_group": "P-31c", "property": "relaxed structure and formation energy", "method": {"name": "r²SCAN", "program": "Our DFT code, and our DFT code for spin–orbit coupling", "known_error": "On compounds of Pa to Cm in our tests, with or without rVV10, it missed over 50 measured formation enthalpies by 0.07 to 0.08 eV per atom and 147 volumes by 2.2% on average."}, "notes": ["A learned potential took the relaxation's first steps, and DFT finished it. No distortion of lower symmetry was looked for, except any that an order of spins or orbitals brings, so the crystal may be unstable against one.", "The values with spin–orbit coupling rest on a further run, with no atom moved. All the others leave it out. With Pa to Cm we haven't tested the coupling's effect on the formation energy against measurement, and it can differ much between functionals and between programs.", "The hull is built from a list of measured and predicted phases of these elements, in the same method. Most of those were relaxed by a learned potential and then loosely by DFT, which in a few left the potential's cell as it was.", "Our list of phases has no other structure of this formula, so none was compared.", "Tm is calculated as trivalent, with its 4f electrons held in the core, so their moment and levels are left out. Its PAW file is pslibrary's, regenerated with an added f projector that was set by agreement with VASP.", "Neptunium has no stable isotope, so this crystal is radioactive.", "Where empty 5f levels set the gap, that in r²SCAN can be far narrower than a hybrid functional's, and we haven't tested it against measurement.", "With spin–orbit coupling a gap in r²SCAN is usually too narrow, so it needn't be nearer the real one than the gap without."], "values": {"formation_energy_eV_per_atom": -3.219, "energy_above_hull_meV_per_atom": 88, "band_gap_eV": 1.51, "gap_is_direct": false, "least_direct_gap_eV": 1.54, "density_g_per_cm3": 6.76, "volume_Å3_per_atom": 17.44, "magnetic_order_without_4f_moments": "none", "formation_energy_with_spin_orbit_eV_per_atom": -3.266, "band_gap_with_spin_orbit_eV": 1.21, "least_direct_gap_with_spin_orbit_eV": 1.25, "dimensions_of_bonding": 3, "is_polar": false, "nearest_neighbours_Å": {"Np–O": 2.02, "Tm–O": 2.21, "Ba–O": 2.73}, "neighbours": {"Ba": "6 O at 2.73 Å [BaO₆ octahedron]", "Tm": "6 O at 2.21 Å [TmO₆ octahedron, angles 72 to 97°]", "Np": "6 O at 2.02 Å [NpO₆ octahedron, angles 81 to 94°]", "O": "1 Np at 2.02 Å, 1 Tm at 2.21 Å and 1 Ba at 2.73 Å"}, "shortest_distances_of_other_pairs_Å": {"Tm–Np": 3.33}, "lowest_mixture_of_other_formulas": [{"formula": "BaNpO4", "space_group": "Pbcm", "share_of_atoms": 0.444, "formation_energy_eV_per_atom": -3.286, "structure_is_from": "the Materials Project"}, {"formula": "Tm6NpO12", "space_group": "R-3", "share_of_atoms": 0.352, "formation_energy_eV_per_atom": -3.874, "structure_is_from": "Alexandria"}, {"formula": "Ba2NpO5", "space_group": "C2/c", "share_of_atoms": 0.148, "formation_energy_eV_per_atom": -3.254, "structure_is_from": "Alexandria"}, {"formula": "O2", "space_group": "C2/m", "share_of_atoms": 0.056, "formation_energy_eV_per_atom": -0.028, "structure_is_from": "the Materials Project"}], "energy_above_that_mixture_meV_per_atom": 88}, "structure": {"cell": {"a": 5.759, "c": 10.93}, "sites": [["Ba", "2b", 0, 0, 0], ["Tm", "2c", "1/3", "2/3", 0.25], ["Np", "2d", "2/3", "1/3", 0.25], ["O", "12i", 0.0251, 0.3908, 0.6495]], "relaxed_in": "r²SCAN", "before_relaxation": {"source": "a calculated one from the Alexandria database", "space_group": "P-31c", "cell": {"a": 5.805, "c": 11.103}, "sites": [["Ba", "2b", 0, 0, 0], ["Tm", "2c", "1/3", "2/3", 0.25], ["Np", "2d", "2/3", "1/3", 0.25], ["O", "12i", 0.0254, 0.3908, 0.6501]]}}, "notes_on_the_results": {"notes": ["Through its 6 O, Ba shares corners with 6 Tm and 6 Np. Through its 6 O, Tm shares edges with 3 Np, and corners with 6 Ba. Through its 6 O, Np shares edges with 3 Tm, and corners with 6 Ba.", "The formation energy is relative to bcc Ba, hcp Tm (with weak ferromagnetic 5d moments in r²SCAN; another order or stacking of that metal may lie slightly lower), α-Np and O₂ molecules.", "Formation energies here have false steps from one lanthanide to the next. In our tests against measurement, and relative to La₂O₃, the sesquioxides in plain r²SCAN are bound too weakly by 0.4 eV for each Pr, 0.25 for Nd and 0.1 for Sm, and too strongly for Tb to Tm. The steps are smaller in alloys. The energy above the hull mostly cancels these steps. These calculations overstate the lanthanides' contraction. In our r²SCAN tests against measured cells, insulators' volumes were typically 2% too large with Pr or Nd and 1 to 2% too small with Dy to Tm, against 0.5% too large with Y, La or Lu. Tm's empty 4f level may really lie below the conduction band, and narrow the gap.", "No moments survive from a start with parallel spins.", "The band gap is indirect, from a point near k = (0.67, −0.33, 0.02) to Γ. The least direct gap lies at Γ. Here k is in the reciprocal axes of the conventional cell.", "The earlier builds can't add it with PAW files that hold 4f electrons in the core. The two runs' gaps are 1.24 eV with the coupling and 1.54 eV without it, and the gap that is given adds that change to the ground state's own."]}, "run_times": {"relaxation_and_ground_state": ["The learned potential PET-OMat, first guess at the structure, which DFT may not use (18 atoms): 9 s on 4 vCPUs (AMD EPYC).", "Our DFT code, r²SCAN single point, 2 runs (18 atoms): 26 s (150 k-points) and 50 s (32 k-points, spin-polarised) on 4 vCPUs (Intel Xeon).", "Our DFT code, r²SCAN single point (18 atoms, 32 k-points, spin-polarised): 36 s on 16 vCPUs (Intel Xeon).", "Our DFT code, r²SCAN relaxation (18 atoms, 32 k-points, 5 steps): 70 s on 4 vCPUs (Intel Xeon).", "Our DFT code, r²SCAN single point with band energies (18 atoms, 48 k-points, bands at 39 k-points): 8 s on 16 vCPUs (Intel Xeon).", "Our DFT code, r²SCAN single point with band energies, 2 runs (18 atoms, 48 k-points): 14 s (bands at 24 k-points) and 28 s (bands at 16 k-points) on 4 vCPUs (Intel Xeon).", "Our DFT code, r²SCAN single point with band energies (18 atoms, 32 k-points, bands at 8 k-points): 23 s on 4 vCPUs (Intel Xeon).", "Our DFT code, r²SCAN+SOC single point with band energies (18 atoms, 32 k-points, bands at 8 k-points, with a search for the band edges over many further k-points): 3.2 min on 4 vCPUs (Intel Xeon).", "Together these used 39 vCPU-minutes."]}}